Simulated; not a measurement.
{"formula": "BaSrMgS3", "space_group": "Pnma", "property": "relaxed structure and formation energy", "method": {"name": "r²SCAN+rVV10", "program": "dft", "known_error": "On compounds with a large volume per atom in our tests, it missed measured formation enthalpies by 0.06 eV per atom and volumes by 1.7% on average. Its competing phases and elements may have used any of our builds. Put on one zero, their energies agreed within 0.13 meV per atom in nine of ten, but about one magnetic run in fifty ended in another state."}, "notes": ["A learned potential took the relaxation's first steps, and DFT finished it. No distortion of lower symmetry was looked for, except any that an order of spins or orbitals brings, so the crystal may be unstable against one.", "The hull is built from a list of measured and predicted phases of these elements, in the same method. Most of those were relaxed by a learned potential and then loosely by DFT, which in a few left the potential's cell as it was.", "A label such as S1 counts that element's sites, in the structure's order.", "Our list of phases has no other structure of this formula, so none was compared.", "The gap in r²SCAN+rVV10 is typically 20 to 30% too narrow, by our tests."], "structure": {"cell": {"a": 8.731, "b": 4.16, "c": 17.116}, "sites": [["Ba", "4c", 0.2297, 0.25, 0.0439], ["Sr", "4c", 0.0802, 0.25, 0.7814], ["Mg", "4c", 0.1229, 0.25, 0.367], ["S", "4c", 0.0122, 0.25, 0.6005], ["S", "4c", 0.179, 0.25, 0.2287], ["S", "4c", 0.3771, 0.25, 0.4205]], "relaxed_in": "r²SCAN+rVV10", "before_relaxation": {"source": "a calculated one from the Open Quantum Materials Database", "space_group": "Pnma", "cell": {"a": 8.776, "b": 4.197, "c": 17.264}, "sites": [["Ba", "4c", 0.2307, 0.25, 0.043], ["Sr", "4c", 0.0784, 0.25, 0.7805], ["Mg", "4c", 0.1246, 0.25, 0.3662], ["S", "4c", 0.0104, 0.25, 0.6012], ["S", "4c", 0.1803, 0.25, 0.2286], ["S", "4c", 0.3774, 0.25, 0.4203]]}}, "values": {"formation_energy_eV_per_atom": -2.181, "energy_above_hull_meV_per_atom": 32, "cohesive_energy_eV_per_atom": 4.72, "band_gap_eV": 2.82, "gap_is_direct": true, "least_direct_gap_eV": 2.82, "density_g_per_cm3": 3.69, "volume_Å3_per_atom": 25.9, "magnetic_order": "none", "dimensions_of_bonding": 3, "is_polar": false, "nearest_neighbours_Å": {"Mg–S": 2.4, "Sr–S": 3.08, "Ba–S": 3.11}, "neighbours": {"Ba": "7 S at 3.11 to 3.49 Å", "Sr": "7 S at 3.08 to 3.18 Å", "Mg": "4 S (1 at 2.40, 1 at 2.42 and 2 at 2.46 Å) [MgS₄ tetrahedron, angles 101 to 116°]", "S1": "2 Mg at 2.46 Å (116° apart), 1 Sr at 3.15 Å and 3 Ba (2 at 3.22 and 1 at 3.49 Å)", "S2": "1 Mg at 2.42 Å, 4 Sr (2 at 3.08 and 2 at 3.09 Å) and 1 Ba at 3.19 Å", "S3": "1 Mg at 2.40 Å, 3 Ba (2 at 3.11 and 1 at 3.14 Å) and 2 Sr at 3.18 Å"}, "shortest_distances_of_other_pairs_Å": {"Sr–Mg": 3.63, "Ba–Mg": 3.76}, "lowest_mixture_of_other_formulas": [{"formula": "BaS", "space_group": "Fm-3m", "share_of_atoms": 0.333, "formation_energy_eV_per_atom": -2.448, "structure_is_from": "the Materials Project"}, {"formula": "MgS", "space_group": "Fm-3m", "share_of_atoms": 0.333, "formation_energy_eV_per_atom": -1.699, "structure_is_from": "the Materials Project"}, {"formula": "SrS", "space_group": "Fm-3m", "share_of_atoms": 0.333, "formation_energy_eV_per_atom": -2.489, "structure_is_from": "the Materials Project"}], "energy_above_that_mixture_meV_per_atom": 32}, "notes_on_the_results": {"notes": ["Through its 7 S, Ba shares edges with 6 Ba, 5 Sr and 3 Mg, and corners with 3 Sr and 4 Mg. Through its 7 S, Sr shares faces with 2 Sr, edges with 5 Ba, 2 Sr and 4 Mg, and corners with 3 Ba and 4 Sr. Through its 4 S, Mg shares edges with 3 Ba and 4 Sr, and corners with 4 Ba and 2 Mg (Mg–S–Mg 116°).", "The formation energy is relative to bcc Ba, fcc Sr (ferromagnetic in r²SCAN+rVV10, unlike the real metal; the moments lower that metal by about 8 meV per Sr atom), hcp Mg and orthorhombic S₈.", "No moments survive from a start with parallel spins.", "The band gap is direct, at Γ."]}, "run_times": {"relaxation_and_ground_state": ["The learned potential PET-MAD, first guess at the structure, which DFT may not use (24 atoms): 11 s on 4 vCPUs (AMD EPYC).", "r²SCAN+rVV10 single point, 2 runs (24 atoms): 12 s (72 k-points) and 13 s (16 k-points, spin-polarised) on 16 vCPUs (AMD EPYC).", "r²SCAN+rVV10 relaxation (24 atoms, 16 k-points, 5 steps): 13 s on 16 vCPUs (AMD EPYC).", "r²SCAN+rVV10 single point with band energies, 3 runs (24 atoms, 16 k-points): from 10 s (bands at 6 k-points) to 15 s (bands at 32 k-points) on 16 vCPUs (AMD EPYC), summing to 36 s.", "Together these used 20 vCPU-minutes."]}}